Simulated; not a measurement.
{"material": "amorphous SiO₂/largely crystalline HfO₂ with an oxide layer of 50% Ca and 50% Pr", "family": "dipole layers between amorphous silica and largely crystalline hafnia", "design": {"dopant": "Pr", "codopant": "Ca", "share": 50}, "added_cations_1e14_per_cm2": {"Ca": 3.63, "Pr": 3.63}, "method": "Learned potentials made this structure. NEP89 quenched the two films, and PET-MAD relaxed them, and then, with every mass set to 25 u, melted the middle of the stack at 5000 K, held it at 3200 K for 4.5 ps, cooled it to 1400 K in 9 ps and then to 100 K, and relaxed it. r²SCAN in our DFT code at 500 eV (PAW, Γ point, dipole correction) then relaxed it for up to 12 steps, towards 0.12 eV/Å. Atoms tagged 0 stayed where the potentials put them, and those tagged 2 moved as one body. The undoped stacks' and crystalline oxides' values were calculated beforehand in our DFT code, with the same PAW files. A threshold shift is the vacuum step of a blank, which is the same stack with a layer of HfO₂, less this stack's. The learned potential is poor for open 4f shells, so it melted La in place of Pr, and only the DFT relaxation tells the two apart. There Pr is trivalent, with its 4f electrons held in the core, so their levels are left out of the gap.", "check_against_measurements": "This method missed its check: for six elements, differences between mean shifts were 0.32 V off, where 0.25 was allowed and predicting no change gives 0.44. That supports a large change's direction, and not its size. The other quantities are unchecked. No measured shift was compared for Ca. No measured shift was compared for Pr.", "limits": "There is no silicon channel, gate metal or fixed charge, and the layer was put at the interface by hand. The potentials have no explicit long-range electrostatics. PET-MAD's energies favour large dipoles more than r²SCAN's do, so it probably exaggerates differences between layers. The slab's free faces can set its gap. The melt's height is fixed by an assumed volume for each oxide, which the added thickness mostly repeats.", "note": "This is one small glass. Its step scatters from glass to glass by 0.6 to 1.2 V, depending on the layer, so only the mean of many is a prediction. A state's shares are as our DFT code divides it among the atoms, and another division would give other shares.", "caution": "Some of these results are doubtful; see the notes after them.", "zero_of_the_shifts": "The blank only adds HfO₂ to HfO₂, which should shift nothing, yet its vacuum step lies 0.26 ± 0.05 V from that of the stack with no layer, for an unknown cause. So the zero of these shifts is unsure by about that much, and those from the blank were mostly more negative than the measured ones.", "threshold_shift_of_all_cells_V": {"mean": -0.807, "standard_error": 0.086, "cells": 125, "mean_from_the_stack_with_no_layer": -0.549}, "r2SCAN": {"vacuum_step_hafnia_less_silica_eV": -0.303, "slab_gap_eV": 3.803, "highest_filled_state_shares": {"Si": 0.0, "O": 0.94, "Hf": 0.06, "Pr": 0.0, "Ca": 0.0}, "lowest_empty_state_shares": {"Si": 0.24, "O": 0.67, "Hf": 0.02, "Pr": 0.03, "Ca": 0.05}, "threshold_shift_V": -2.099, "largest_force_left_eV_per_angstrom": 0.118, "dopants": {"Ca": {"effective_coordination_number": 4.33, "oxygen_bond_angstrom": 2.316, "share_of_its_oxygens_on_Si": 0.87, "share_of_its_oxygens_on_Hf": 0.2}, "Pr": {"effective_coordination_number": 5.92, "oxygen_bond_angstrom": 2.449, "share_of_its_oxygens_on_Si": 0.33, "share_of_its_oxygens_on_Hf": 0.76}}, "Si_O_Si_bridges": 41, "oxygens_on_one_Si": 14, "O_O_bonds": 0}, "structure_from_the_learned_potentials": {"cell_angstrom": [10.5, 10.5, 29.0], "elements": "Si O O O O O Si Si Si O O Si O O O O Si O Si O O Si Si O O O Si O O Si O O Si Si O Si O Si O O Si Si Si O O O O O Si O O O O O O O O O Si O O O Si O Si O Si O O O Si O Hf Hf Hf O O O O O O O O O O O O Hf Hf Hf O O Hf Hf Hf O Hf Hf O Hf Hf O O O O O Hf O O O Hf Hf O Hf O O O Hf O Hf O O O O O O O O Hf O O O O O O Hf Hf Hf O Hf O O O O O Pr Pr Pr O Ca Pr O Ca Ca Ca O O O O O O O", "tags": "111000101110100101011000000101000111100011001001010100101011011010010101222211222112211111121122212121211122111121112212211112222212212122211122111111111111111111", "positions_angstrom": [[9.651, 6.479, 10.958], [9.022, 5.376, 9.908], [4.485, 10.314, 10.115], [1.648, 9.165, 5.639], [3.771, 7.743, 5.261], [7.476, 1.032, 5.902], [3.38, 5.516, 13.34], [8.667, 5.42, 8.315], [6.909, 2.854, 15.247], [3.846, 10.432, 12.749], [6.357, 3.891, 10.862], [5.131, 8.196, 6.048], [0.75, 9.756, 12.57], [7.151, 5.95, 8.196], [3.136, 3.356, 7.205], [7.922, 9.874, 12.3], [9.757, 3.975, 6.293], [7.68, 4.335, 15.296], [4.71, 3.02, 7.177], [4.382, 2.146, 11.236], [1.993, 4.51, 9.311], [0.182, 9.459, 6.255], [2.316, 7.725, 5.958], [6.136, 0.165, 7.924], [9.752, 8.157, 5.918], [8.655, 4.036, 7.482], [6.038, 0.501, 6.365], [10.441, 1.679, 12.46], [9.465, 2.635, 5.488], [2.184, 5.776, 10.354], [4.958, 1.707, 6.239], [1.26, 6.576, 5.538], [10.224, 6.617, 6.103], [3.713, 0.661, 11.31], [2.433, 6.558, 14.157], [5.607, 2.648, 10.267], [6.85, 7.418, 11.949], [5.891, 5.716, 7.207], [1.317, 1.88, 8.506], [0.708, 3.971, 7.01], [6.015, 10.438, 9.515], [3.708, 3.081, 15.09], [0.189, 0.71, 8.665], [9.818, 6.382, 7.674], [9.477, 6.214, 12.534], [0.458, 9.828, 7.831], [9.933, 0.17, 5.539], [6.624, 1.312, 10.226], [9.016, 1.282, 6.256], [2.923, 5.327, 11.724], [6.062, 6.858, 6.032], [10.285, 0.406, 10.192], [9.345, 1.273, 7.876], [4.539, 5.926, 8.098], [2.149, 0.845, 10.997], [2.402, 7.455, 7.568], [9.078, 7.978, 10.662], [9.585, 5.311, 5.365], [0.664, 0.518, 11.586], [3.305, 6.987, 9.903], [4.741, 8.423, 7.619], [3.165, 1.602, 14.648], [7.685, 8.632, 11.294], [5.104, 2.772, 8.721], [3.715, 0.039, 14.395], [5.697, 9.625, 5.542], [1.774, 3.389, 8.075], [0.789, 6.515, 10.669], [5.662, 4.224, 6.607], [10.098, 2.948, 16.087], [3.788, 7.325, 8.375], [6.868, 9.161, 9.952], [4.43, 4.412, 23.299], [7.93, 9.664, 23.317], [6.18, 1.747, 22.202], [7.93, 0.632, 21.925], [7.524, 1.873, 14.103], [0.882, 0.744, 17.132], [6.182, 8.37, 23.686], [4.431, 3.159, 21.714], [7.934, 8.414, 21.732], [6.149, 1.205, 20.063], [0.496, 5.352, 17.837], [6.178, 5.559, 23.732], [6.177, 0.313, 23.738], [4.875, 3.155, 18.521], [9.626, 4.468, 20.367], [9.134, 8.117, 16.57], [4.229, 10.43, 19.8], [4.831, 4.978, 19.653], [6.68, 4.184, 19.782], [4.43, 0.631, 21.917], [9.314, 4.843, 16.537], [0.928, 4.968, 19.806], [4.429, 9.666, 23.314], [0.93, 0.633, 21.918], [0.93, 4.413, 23.304], [8.194, 5.534, 19.587], [4.432, 8.411, 21.73], [6.826, 2.538, 18.621], [7.928, 4.412, 23.302], [0.701, 8.389, 17.537], [2.68, 0.316, 23.735], [9.748, 6.988, 20.071], [8.274, 6.321, 17.67], [4.625, 5.853, 17.915], [2.682, 7.002, 22.211], [9.676, 3.12, 23.677], [6.261, 6.609, 20.042], [2.972, 1.54, 20.157], [2.374, 9.698, 17.219], [0.706, 8.407, 19.628], [9.683, 8.372, 23.688], [7.871, 9.998, 19.766], [0.932, 2.941, 18.88], [2.884, 4.326, 19.542], [7.93, 5.887, 21.919], [9.679, 1.75, 22.206], [3.571, 8.142, 16.974], [9.681, 7.003, 22.212], [2.682, 5.56, 23.732], [7.371, 7.928, 15.556], [3.005, 3.471, 16.504], [8.483, 1.257, 18.946], [9.71, 9.461, 15.155], [2.681, 3.12, 23.67], [0.925, 3.16, 21.72], [9.681, 0.315, 23.739], [2.68, 1.749, 22.2], [7.929, 3.16, 21.717], [2.505, 9.427, 19.337], [9.68, 5.56, 23.732], [0.932, 5.885, 21.918], [2.073, 6.788, 19.951], [0.93, 8.41, 21.73], [10.041, 2.07, 17.899], [0.93, 9.667, 23.313], [6.181, 7.002, 22.21], [6.179, 3.118, 23.671], [2.951, 2.555, 18.418], [3.757, 0.621, 17.883], [8.567, 3.749, 18.122], [4.431, 5.885, 21.913], [2.68, 8.372, 23.684], [5.836, 9.318, 19.344], [0.458, 0.974, 14.72], [2.531, 6.112, 16.874], [5.896, 7.801, 17.609], [2.353, 9.833, 15.055], [7.203, 6.274, 13.923], [0.479, 7.752, 13.653], [9.819, 9.782, 20.051], [5.451, 5.92, 11.08], [8.189, 1.657, 11.972], [7.199, 10.039, 14.502], [4.946, 5.844, 13.286], [3.05, 4.07, 13.996], [5.311, 3.172, 14.995], [9.927, 6.51, 15.489], [6.971, 2.076, 16.671], [5.068, 10.122, 15.07], [8.094, 9.07, 18.014]]}, "structure_after_r2SCAN": {"cell_angstrom": [10.5, 10.5, 29.0], "elements": "Si O O O O O Si Si Si O O Si O O O O Si O Si O O Si Si O O O Si O O Si O O Si Si O Si O Si O O Si Si Si O O O O O Si O O O O O O O O O Si O O O Si O Si O Si O O O Si O Hf Hf Hf O O O O O O O O O O O O Hf Hf Hf O O Hf Hf Hf O Hf Hf O Hf Hf O O O O O Hf O O O Hf Hf O Hf O O O Hf O Hf O O O O O O O O Hf O O O O O O Hf Hf Hf O Hf O O O O O Pr Pr Pr O Ca Pr O Ca Ca Ca O O O O O O O", "tags": "111000101110100101011000000101000111100011001001010100101011011010010101222211222112211111121122212121211122111121112212211112222212212122211122111111111111111111", "positions_angstrom": [[9.727, 6.374, 10.903], [9.089, 5.262, 9.873], [4.595, 10.092, 9.996], [1.648, 9.165, 5.639], [3.771, 7.743, 5.261], [7.476, 1.032, 5.902], [3.579, 5.174, 13.276], [8.667, 5.42, 8.315], [7.11, 2.432, 14.985], [3.93, 10.088, 12.525], [6.33, 3.801, 10.856], [5.131, 8.196, 6.048], [0.858, 9.443, 12.389], [7.151, 5.95, 8.196], [3.136, 3.356, 7.205], [8.08, 9.68, 12.16], [9.757, 3.975, 6.293], [7.89, 3.894, 15.038], [4.71, 3.02, 7.177], [4.387, 1.925, 11.146], [2.019, 4.482, 9.298], [0.182, 9.459, 6.255], [2.316, 7.725, 5.958], [6.136, 0.165, 7.924], [9.752, 8.157, 5.918], [8.655, 4.036, 7.482], [6.038, 0.501, 6.365], [10.709, 1.437, 12.427], [9.465, 2.635, 5.488], [2.267, 5.716, 10.349], [4.958, 1.707, 6.239], [1.26, 6.576, 5.538], [10.224, 6.617, 6.103], [3.781, 0.414, 11.155], [2.612, 6.067, 14.223], [5.623, 2.538, 10.257], [6.974, 7.249, 11.767], [5.891, 5.716, 7.207], [1.317, 1.88, 8.506], [0.708, 3.971, 7.01], [6.122, 10.335, 9.48], [3.906, 2.663, 14.84], [0.189, 0.71, 8.665], [9.818, 6.382, 7.674], [9.532, 6.099, 12.463], [0.458, 9.828, 7.831], [9.933, 0.17, 5.539], [6.67, 1.222, 10.2], [9.016, 1.282, 6.256], [3.063, 5.229, 11.66], [6.062, 6.858, 6.032], [10.268, 0.358, 10.173], [9.345, 1.273, 7.876], [4.539, 5.926, 8.098], [2.226, 0.509, 10.76], [2.402, 7.455, 7.568], [9.193, 7.843, 10.487], [9.585, 5.311, 5.365], [0.791, 0.258, 11.49], [3.316, 6.979, 9.9], [4.741, 8.423, 7.619], [3.312, 1.174, 14.468], [7.811, 8.472, 11.144], [5.104, 2.772, 8.721], [3.895, -0.371, 14.166], [5.697, 9.625, 5.542], [1.774, 3.389, 8.075], [0.877, 6.42, 10.724], [5.662, 4.224, 6.607], [10.335, 2.416, 15.81], [3.788, 7.325, 8.375], [7.032, 9.072, 9.808], [4.704, 3.813, 22.973], [8.204, 9.066, 22.991], [6.454, 1.149, 21.876], [8.204, 0.034, 21.599], [7.693, 1.493, 13.814], [1.255, 0.317, 16.938], [6.456, 7.771, 23.36], [4.705, 2.56, 21.388], [8.208, 7.815, 21.406], [6.42, 0.627, 19.748], [0.699, 4.789, 17.553], [6.452, 4.96, 23.406], [6.451, -0.286, 23.412], [5.116, 2.554, 18.222], [9.867, 3.883, 20.078], [9.362, 7.605, 16.318], [4.513, 9.866, 19.49], [5.097, 4.377, 19.346], [6.944, 3.591, 19.49], [4.704, 0.033, 21.591], [9.579, 4.34, 16.247], [1.161, 4.396, 19.522], [4.703, 9.067, 22.988], [1.204, 0.034, 21.592], [1.204, 3.814, 22.978], [8.446, 4.96, 19.281], [4.706, 7.812, 21.405], [7.076, 1.98, 18.319], [8.202, 3.813, 22.977], [0.984, 7.854, 17.232], [2.954, -0.283, 23.409], [10.04, 6.393, 19.751], [8.504, 5.796, 17.366], [4.962, 5.261, 17.62], [2.956, 6.403, 21.885], [9.95, 2.521, 23.352], [6.547, 6.026, 19.722], [3.232, 0.982, 19.836], [2.67, 9.151, 16.959], [0.962, 7.866, 19.323], [9.957, 7.773, 23.362], [8.121, 9.46, 19.498], [1.178, 2.409, 18.642], [3.136, 3.798, 19.144], [8.204, 5.288, 21.593], [9.953, 1.152, 21.88], [3.912, 7.654, 16.741], [9.955, 6.404, 21.886], [2.956, 4.962, 23.406], [7.593, 7.519, 15.322], [3.207, 3.081, 16.241], [8.751, 0.713, 18.652], [9.992, 8.991, 14.96], [2.955, 2.521, 23.344], [1.199, 2.561, 21.394], [9.955, -0.284, 23.413], [2.954, 1.15, 21.875], [8.203, 2.561, 21.391], [2.757, 8.884, 19.061], [9.954, 4.961, 23.406], [1.206, 5.286, 21.592], [2.337, 6.22, 19.568], [1.204, 7.812, 21.404], [10.296, 1.57, 17.644], [1.204, 9.068, 22.987], [6.455, 6.404, 21.885], [6.453, 2.519, 23.345], [3.172, 1.97, 18.099], [4.054, 0.062, 17.584], [8.813, 3.223, 17.816], [4.705, 5.286, 21.588], [2.954, 7.774, 23.358], [6.11, 8.742, 19.093], [0.719, 0.513, 14.559], [2.81, 5.594, 16.8], [6.199, 7.216, 17.37], [2.57, 9.332, 14.785], [7.43, 5.92, 13.704], [0.766, 7.402, 13.565], [10.073, 9.218, 19.779], [5.482, 5.842, 11.006], [8.447, 1.393, 11.791], [7.407, 9.702, 14.364], [5.116, 5.599, 13.208], [3.327, 3.623, 13.675], [5.507, 2.735, 14.784], [10.144, 6.032, 15.215], [7.23, 1.559, 16.354], [5.271, 9.749, 14.789], [8.356, 8.534, 17.765]]}, "notes_on_the_results": {"known_limit": "Where our DFT code holds a lanthanide's 4f shell in the core, it uses pslibrary's PAW files with an added f projector. That projector was set by agreement with VASP, so a repeat in VASP isn't wholly independent. "}, "run_times": ["melt and quench of 2 cells with the learned potential PET-MAD, 64 runs (162 atoms): 2,072 to 5,404 s each on 4 vCPUs (AMD EPYC, Intel Xeon).", "r²SCAN relaxation in our DFT code, 126 runs (162 atoms): 146 to 1,388 s each on 16 vCPUs (AMD EPYC, Intel Xeon).", "HSE06 single point in our DFT code, 4 runs (162 atoms): 453 to 1,267 s each on 16 vCPUs (AMD EPYC, Intel Xeon)."]}